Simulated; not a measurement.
{"what": "Modifying a surface, as before an etch: added HF, on fluorinated rutile SnO₂(110), with 4.7 terminal F and 4.7 bridging F per nm²", "coverage": "8 HF molecules in the cell, which is 6.2 per nm², or 4/3 for each (1×1) cell of the unreconstructed face", "series": "The coverage changes, through 1, 2, 4, 6 and 8 in the cell.", "method": "Plane-wave PAW DFT in our DFT code, with a smooth cutoff centred on 570 eV, a Γ-centred 2×2 mesh, a dipole correction, and Gaussian smearing of 0.02 eV, extrapolated to zero. Slabs and gases were relaxed in r²SCAN+rVV10. RPBE, rev-vdW-DF2 and HSE06 are single points on the r²SCAN+rVV10 structures and lattice, and of those only rev-vdW-DF2 has dispersion. The cell keeps the untreated lattice, so a modified layer can be strained. Energies have no zero-point, thermal or spin–orbit terms, and none is a barrier. Each slab's energy had a search for lower electronic states, spin-polarised ones included (a lighter one in HSE06). Each gas is the lowest of a few shapes, in each functional's own lowest spin, which needn't be the measured ground state.", "starting_surface": "Sn₄₈F₂₄O₈₄, over 128.8 Å². The slab was cut from the bulk crystal, with 4 trilayers, of which the lowest 2 are held. Some of the top layer's O were each exchanged for two F, at places that were sought with the learned potential PET-MAD and ranked in r²SCAN+rVV10. Its back has the same ending, which is held too. Binding on this face changes with the number of layers. On the bare slab, split water is bound about 0.1 eV (6%) more weakly than with five or six.", "search": "Basin hopping with short anneals, on the learned potentials PET-MAD-XS and PET-MAD-S (1.6), which have no spin, tried 16,532 structures, with the added atoms on the surface, in its bonds and beneath it. From the lowest, 200 more were tried on another learned potential. The lowest structures at a neighbouring coverage (after a further search) were also tried here, first on a learned potential. The surface's own atoms could move, but none was added or lost. A structure didn't count if a molecule had come off (but for a hydride that hydrogen bonds hold), if two like added atoms had bonded, if one lay among the held atoms, or if it stood over 6 Å above the starting top. DFT calculated 23 of them and relaxed 17, with PET-MAD-S choosing the optimiser's steps. The lowest in this cell needn't be the real surface's form, nor one that it can reach.", "known_errors": "This surface's values haven't been checked against measurements. On elemental metals, r²SCAN+rVV10 overbound 14 measured adatoms by a mean 12% of their bonds (0.41 eV), and RPBE erred by 5%. Against nine measured enthalpies of reactions among main-group gases, the bare electronic energies were off by a mean 2% (0.16 eV) in r²SCAN+rVV10, 8% in RPBE, 5% in rev-vdW-DF2 and 2% in HSE06. Against four of tungsten's fluorides, which also lack spin–orbit coupling, r²SCAN+rVV10 overbound by a mean 7% (0.9 eV). Removal energies haven't been checked against measurements, and aren't etch rates. They can jump by several eV between coverages, with how well the hole heals. Of about 1,600 whose remaining atoms another calculation also reached, a fifth were over 10% lower with the rest in its lowest known form. RPBE's removal energies can be far below the others'. In one test each on Si, TiN and HfO₂, relaxing the slabs in RPBE at its own volume raised them by 1, 5 and 19% (up to 0.65 eV), which closed under a fifth of that difference. A second search, twice as hard and from another seed, ended over 0.05 eV a cell above or below the first in 3 of 78 plain overlayers, and in 33 of 76 rebuilt layers. Those 33 differed by a median 3% of the mean reaction energy (0.04 eV), and four by over 10%. On the same structures and one k-point, VASP differed from our DFT code by a mean 0.7% in both 173 reaction energies (0.01 eV) and 100 removal energies (0.03 eV). Lower structures can still have been missed. A rebuilt layer's shift of levels depends on the structure that its search ended in, which all the methods share. In 76 such layers a second search moved it by a mean 22% (0.24 eV) in r²SCAN+rVV10, and by up to 2 eV, with a change of sign. It moved 78 plain overlayers' shifts by a mean 4%, and seven of those by 0.05 to 0.5 eV.", "lowest_structure_in_r²SCAN+rVV10": "Back bonds broken in the cell: 10. Added atoms that lie beneath a neighbour, other than H on N, O or a halogen: 0. Atoms other than H, N, O, S and halogens that lie over 1.2 Å from the starting places that they best match: 2 Sn (up to 2.5 Å; 2 lifted by over 1.5 Å, and at most 2.3). Still whole: 0 of the 8 HF. Formed, and still on the surface: 2 H₃O⁺.", "reaction_energies_eV (negative is downhill)": [{"reaction": "HF(g) → HF(surface, split or whole)", "mean_from_the_starting_surface": {"r²SCAN+rVV10": -0.63, "RPBE": -0.27, "rev-vdW-DF2": -0.51, "HSE06": -0.42}, "methods_on_its_sign": "they agree", "mean_from_6_to_8_in_the_cell": {"r²SCAN+rVV10": -0.86, "RPBE": -0.28, "rev-vdW-DF2": -0.66, "HSE06": -0.44}}], "taking_off_an_atom": {"about": "The energy to take one atom of the surface into the gas, alone or with ligands from within 5 Å. PET-MAD-S ranked up to 12 unlike atoms that have enough within that reach, mostly with only their own and the nearest others, and DFT relaxed what the easiest of those left behind. That had no further search, so each value is an upper bound on its reaction's energy in this cell. A lone atom was taken from a modified site. Bonds and moves are net changes, since a like atom can drop into the hole. Only these products were tried.", "from_this_surface": [{"leaves_as": "SnF₄(g)", "its_unpaired_electrons_in_r²SCAN+rVV10": 0, "energy_eV": {"r²SCAN+rVV10": 2.94, "RPBE": 0.45, "rev-vdW-DF2": 2.04, "HSE06": 1.67}, "methods_on_the_sign": "they agree", "bonds_cut": {"Sn–O": 1, "Sn–F": 2}, "its_ligands": "It had 4 of its 4 ligands already.", "atoms_tried": 1, "largest_move_of_the_rest_Å": 1.2}, {"leaves_as": "H₂O(g)", "its_unpaired_electrons_in_r²SCAN+rVV10": 0, "energy_eV": {"r²SCAN+rVV10": 1.66, "RPBE": 1.07, "rev-vdW-DF2": 1.47, "HSE06": 1.44}, "methods_on_the_sign": "they agree", "bonds_cut": {"O–H": 1}, "net_bonds_gained_by_the_rest": {"F–H": 2}, "its_ligands": "It had 2 of its 2 ligands already.", "atoms_tried": 3, "largest_move_of_the_rest_Å": 1.49}]}, "the_modified_layer": {"about": "All in r²SCAN+rVV10, as means over each group. For the surface's own atoms, two numbers are the values before and after the modification. Bonds are judged by distance. A back bond joins two of the starting surface's atoms, other than H and terminal groups, and counts as broken once it's 25% longer or another atom has gone into it. ICOHP (more negative for a stronger covalent bond, and not a bond energy) and the bond order ICOBI come from our DFT code's own, still provisional projection, and compare only between bonds of the same elements. Bader's charges are left out where their basins are in doubt. Löwdin's depend on the projection, and show only trends.", "added_atoms": [{"atoms": "6 F, bonded to 1 Sn", "height_over_those_Å": 1.08, "Bader_charge_e": -0.73, "Löwdin_charge_e": -0.52, "F–Sn": {"length_Å": 1.937, "ICOHP_eV": -5.54, "ICOBI": 0.52}}, {"atoms": "2 F, bonded to 2 Sn", "height_over_those_Å": -0.34, "Bader_charge_e": -0.76, "Löwdin_charge_e": -0.49, "F–Sn": {"length_Å": 2.094, "ICOHP_eV": -3.53, "ICOBI": 0.31}}, {"atoms": "8 H, bonded to 1 O", "height_over_those_Å": -0.19, "Bader_charge_e": 0.68, "Löwdin_charge_e": 0.44, "H–O": {"length_Å": 0.995, "ICOHP_eV": -8.77, "ICOBI": 0.69}}], "lowest_and_highest_added_atom_over_the_starting_top_Å": [-2.99, 1.86], "mean_distance_to_the_nearest_like_added_atom_Å": {"F": 3.02, "H": 2.48}, "the_surface's_atoms": [{"atoms": "2 O, bonded to 1 H of the added atoms", "rise_Å": -0.02, "Bader_charge_e": [-1.31, -1.28], "change_of_Löwdin_charge_e": 0.1, "back_bonds_an_atom": {"before": 3.0, "kept": 2.0, "broken": 1.0}, "kept_back_bonds": {"to": "Sn", "length_Å": [2.047, 2.067], "ICOHP_eV": [-4.76, -4.45], "ICOBI": [0.485, 0.45]}}, {"atoms": "2 lifted O, bonded to 3 H of the added atoms", "rise_Å": 4.18, "Bader_charge_e": [-1.3, -1.22], "change_of_Löwdin_charge_e": 0.32, "back_bonds_an_atom": {"before": 3.0, "kept": 0.0, "broken": 3.0}}, {"atoms": "4 Sn, bonded to 1 F of the added atoms", "rise_Å": -0.02, "Bader_charge_e": [2.65, 2.67], "change_of_Löwdin_charge_e": 0.02, "back_bonds_an_atom": {"before": 5.0, "kept": 4.0, "broken": 1.0}, "kept_back_bonds": {"to": "O", "length_Å": [2.089, 2.069], "ICOHP_eV": [-4.37, -4.67], "ICOBI": [0.457, 0.501]}}, {"atoms": "2 lifted Sn, bonded to 3 F of the added atoms", "rise_Å": 2.27, "Bader_charge_e": [2.68, 2.79], "change_of_Löwdin_charge_e": 0.17, "back_bonds_an_atom": {"before": 6.0, "kept": 3.0, "broken": 3.0}, "kept_back_bonds": {"to": "F, O", "length_Å": [2.058, 2.076], "ICOHP_eV": [-4.3, -4.14], "ICOBI": [0.419, 0.405]}}], "broken_back_bonds_in_the_cell": 10, "held_by_hydrogen_bonds_alone": {"H₃O⁺": 2}}, "levels_eV": {"about": "The edges are the highest filled and lowest empty levels on the mesh, from the vacuum over the top face. The whole slab's are often states of its untreated back, so the upper half's take only levels with a third or more of their weight above about the starting slab's middle, and can jump by 1 eV or more as a level crosses that share. They are a thin slab's, which may be surface states, and aren't the bulk's ionisation energy or electron affinity.", "edges": {"r²SCAN+rVV10": {"before": {"whole_slab": [-9.94, -7.77], "upper_half": [-9.94, -7.77]}, "after": {"whole_slab": [-8.47, -6.48], "upper_half": [-8.47, -6.48]}}, "HSE06": {"before": {"whole_slab": [-10.94, -7.65], "upper_half": [-10.94, -7.65]}, "after": {"whole_slab": [-9.4, -6.33], "upper_half": [-9.4, -6.33]}}}, "rise_of_the_vacuum_level_over_the_held_atoms'_potential": {"r²SCAN+rVV10": -1.33, "RPBE": -1.31, "rev-vdW-DF2": -1.29, "HSE06": -1.35}}, "other_structures": {"others_that_r²SCAN+rVV10_relaxed_to_within_0.01_to_0.2_eV_a_cell": 5, "some_with_other_sites_or_bonds (which needn't be the next lowest)": [{"r²SCAN+rVV10_energy_above_this_one_eV_a_cell": 0.12, "added_atoms": "6 H bonded to 1 O; 5 F bonded to 1 Sn; 2 F bonded to 1 H; 2 H bonded to 1 F; 1 F bonded to 2 Sn. Broken bonds of the surface's own: 9. New ones: 2."}, {"r²SCAN+rVV10_energy_above_this_one_eV_a_cell": 0.42, "added_atoms": "5 H bonded to 1 O; 3 F bonded to 1 H; 3 F bonded to 1 Sn; 3 H bonded to 1 F; 1 F bonded to 1 Sn, with at least one of those over 0.6 Å above it; 1 F bonded to 2 Sn. Broken bonds of the surface's own: 7."}, {"r²SCAN+rVV10_energy_above_this_one_eV_a_cell": 0.88, "added_atoms": "8 F bonded to 1 H; 8 H bonded to 1 F. Broken bonds of the surface's own: 0."}]}, "structure": {"about": "Relaxed in r²SCAN+rVV10, in Cartesian Å, and without its 84 deepest atoms.", "cell": [[11.709, 0.0, 0.0], [4.018, 10.997, 0.0], [0.0, 0.0, 34.0]], "added": ["H 6.58 8.87 17.91", "H 10.43 3.37 17.91", "H 11.72 4.23 17.86", "H 7.88 9.73 17.86", "H 8.02 8.11 17.77", "H 11.87 2.61 17.77", "F 8.83 6.94 17.35", "F 0.97 1.44 17.35", "F 5.28 9.66 17.32", "F 9.12 4.16 17.32", "F 11.35 5.74 17.23", "F 3.49 0.25 17.22", "F 8.04 8.09 13.79", "F 11.89 2.59 13.79", "H 9.78 6.78 13.06", "H 1.92 1.28 13.06"], "others": ["O 7.53 8.87 18.22", "O 11.37 3.37 18.22", "Sn 1.84 0.15 16.21", "Sn 9.70 5.64 16.21", "F 7.28 0.73 16.04", "F 3.43 6.23 16.04", "F 8.91 9.50 15.96", "F 12.76 4.00 15.96", "F 6.41 7.78 15.94", "F 10.26 2.28 15.94", "F 7.84 5.45 15.35", "F 4.00 10.95 15.35", "F 10.51 7.34 15.29", "F 2.64 1.85 15.29", "F 5.30 3.69 15.22", "F 13.17 9.19 15.22", "O 10.42 4.67 14.53", "O 6.58 10.16 14.53", "O 5.12 1.05 14.19", "O 12.99 6.55 14.19", "O 7.78 2.88 14.18", "O 3.93 8.38 14.18", "Sn 8.63 10.06 14.15", "Sn 12.48 4.56 14.15", "Sn 7.23 0.87 14.14", "Sn 3.38 6.37 14.14", "Sn 9.81 2.68 14.12", "Sn 5.97 8.18 14.12", "Sn 3.97 2.71 13.97", "Sn 11.84 8.20 13.97", "O 5.44 6.19 13.94", "O 9.28 0.70 13.94", "O 10.69 9.86 13.93", "O 2.82 4.36 13.93", "Sn 6.69 4.59 13.84", "Sn 14.56 10.09 13.84", "O 5.31 3.56 12.70", "O 13.18 9.06 12.70", "O 10.56 7.23 12.68", "O 2.70 1.73 12.68", "O 7.99 5.44 12.65", "O 4.14 10.94 12.65", "O 8.52 10.12 12.10", "O 12.36 4.62 12.09", "O 7.14 0.95 12.08", "O 3.30 6.45 12.08", "O 9.78 2.80 12.07", "O 5.94 8.30 12.07", "Sn 9.88 10.99 10.77", "Sn 2.01 5.50 10.77", "Sn 8.48 1.83 10.76", "Sn 4.63 7.32 10.76", "Sn 7.26 9.16 10.75", "Sn 11.11 3.67 10.75", "O 3.18 3.80 10.74", "O 11.05 9.30 10.74", "O 5.79 5.64 10.71", "O 9.64 0.14 10.71", "O 8.44 7.49 10.68", "O 12.29 2.00 10.68", "Sn 7.88 5.49 10.67", "Sn 4.03 10.99 10.67", "O 4.68 1.67 10.67", "O 12.54 7.17 10.67", "Sn 5.25 3.65 10.63", "Sn 13.11 9.15 10.63", "O 7.30 3.49 10.63", "O 3.45 8.99 10.63", "Sn 10.48 7.32 10.61", "Sn 2.62 1.82 10.61", "O 9.95 5.34 10.60", "O 6.10 10.84 10.60"]}, "run_times": ["r²SCAN+rVV10 relaxation of the starting surface in our DFT code, with other functionals' single points (156 atoms): 1,119 s on 16 vCPUs (AMD EPYC).", "r²SCAN+rVV10 relaxations of a gas in our DFT code, with other functionals' single points, 3 runs (2 to 5 atoms): 247 to 1,851 s each on 8 vCPUs (AMD EPYC, Intel Xeon).", "relaxations with the treatment undone, on the learned potential PET-MAD-S (1.6): 71 s on 16 vCPUs (Intel Xeon).", "HSE06 single points in our DFT code, from r²SCAN+rVV10's states, 2 runs (156 to 172 atoms): 3,916 to 6,349 s each on 32 vCPUs (AMD EPYC 9755, Intel Xeon).", "basin hopping on the learned potentials PET-MAD-XS and PET-MAD-S (1.6), 3 runs (172 atoms): 7,873 to 11,229 s each on 16 vCPUs (AMD EPYC, Intel Xeon).", "random changes to structures, with no calculation: 8 s on 4 vCPUs (AMD EPYC).", "relaxations with a learned potential, and not DFT, 2 runs (172 atoms): 2 to 52 s each on one shared H100.", "r²SCAN+rVV10 relaxations of a coverage's candidates in our DFT code, with other functionals' single points, 2 runs (172 atoms): 3,492 to 8,178 s each on 16 vCPUs (Intel Xeon, Intel Xeon 6975P-C).", "r²SCAN+rVV10 relaxations of the surfaces that products leave behind, in our DFT code, with other functionals' single points (167 atoms): 3,693 s on 16 vCPUs (Intel Xeon)."]}